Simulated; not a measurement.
{"formula": "SrAg4Au", "space_group": "F-43m", "property": "electric field gradients and quadrupole couplings", "method": {"name": "r²SCAN", "program": "dft", "known_error": "In our tests on 74 crystals, 83 quadrupole couplings of various elements lay typically 10% from the measured ones, and within 25% four times in five, though small ones can be far off."}, "notes": ["The gradients are for atoms at rest. Vzz is the tensor's principal value of largest size.", "Spin–orbit coupling is left out, which can move the gradients at and beside Au. In our tests it moved some heavy elements' by next to nothing, and Bi's in Bi₂Se₃ by over half."], "structure": {"cell": {"a": 7.91}, "sites": [["Sr", "4a", 0, 0, 0], ["Ag", "16e", 0.6244, 0.6244, 0.6244], ["Au", "4c", 0.25, 0.25, 0.25]], "relaxed_in": "r²SCAN", "starting_structure": "a calculated one from the Alexandria database"}, "values": {"sites": {"Sr": {"Vzz_1e21_V_per_m2": 0.0}, "Ag": {"Vzz_1e21_V_per_m2": -11.5, "asymmetry": 0.0, "Vzz_axis": "along ⟨111⟩"}, "Au": {"Vzz_1e21_V_per_m2": 0.0}}}, "ground_state": {"method": "r²SCAN", "program": "dft", "energy_above_hull_meV_per_atom": 73, "magnetic_order": "none"}, "notes_on_the_results": {"notes": ["Among the atoms of Ag, Vzz lies along 4 different directions.", "By Löwdin's projections, Ag's d orbitals hold 9.85 electrons, and dxy + dx²−y² − (dxz + dyz)/2 − dz² is +0.01, with z along the axis of Vzz. These counts move charge from anions to cations, so they compare only between sites with like neighbours, and to about 0.03 electron. A positive imbalance makes Vzz more positive, but uneven p orbitals, which aren't counted, often outweigh it."]}, "run_times": {"this_property": ["r²SCAN single point with electric field gradients, 2 runs (6 atoms): 20 s (12×12×12 k-mesh) and 27 s (15×15×15 k-mesh) on 4 vCPUs (Intel Xeon).", "r²SCAN single point (6 atoms, 9×9×9 k-mesh): 12 s on 4 vCPUs (AMD EPYC).", "Together these used 3.9 vCPU-minutes."]}}